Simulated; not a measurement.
{"formula": "Ba2Bi2O7", "space_group": "Imma", "property": "point defect", "of": {"defect": "La on Ba's site", "site": ["Ba", "4a", 0, 0, 0]}, "method": {"name": "HSE06 supercell at one k-point, with the atoms held where r²SCAN left them after a search in PBEsol, and corrected for its size", "program": "VASP 6.6.1, with our DFT code for the band gap and the permittivities, and pydefect 0.10.1 for the correction"}, "notes": ["Charges from +1 to −1 were calculated, in a supercell of 88 atoms whose images lie 11.4 Å apart. There, at one mean-value k-point, away from Γ, VASP relaxed eleven defect structures with PBEsol, and then, with r²SCAN, the best at each charge that the defect held. A relaxation stops, often at its first step in the second functional, once it is predicted to gain under 4 meV more in the first or 8 meV in the second, and that gain is counted. One that runs out of steps may have up to 50 meV left. The size correction (after Kumagai and Oba) uses a static permittivity of 16.5 to 19.4 by axis. Of two sites it is on the one that is lowest at a charge of +1, by 0.40 eV in PBEsol. Its other charges were started only there, and on another site its levels may differ.", "Only the nearest neighbours are listed, so longer bonds may be left out.", "A shallow level's depth isn't the hybrid's own, since the model takes its mass and permittivity from the study in r²SCAN."], "caution": "Some of these results are doubtful; see the notes after them.", "values": {"host_band_gap_eV": 1.43, "stable_charges": [1, 0], "further_charges_may_be_stable": true, "transition_levels": [{"charges": "+1/0", "above_valence_band_eV": 1.42, "below_conduction_band_eV": 0.01, "kind": "shallow donor"}]}, "structure": {"cell": {"a": 8.011, "b": 11.038, "c": 8.175}, "sites": [["Ba", "4a", 0, 0, 0], ["Ba", "4c", 0.25, 0.25, 0.25], ["Bi", "4b", 0, 0, 0.5], ["Bi", "4d", 0.25, 0.25, 0.75], ["O", "4e", 0, 0.25, 0.8512], ["O", "8h", 0, 0.0915, 0.2851], ["O", "16j", 0.204, 0.1192, 0.5673]], "relaxed_in": "r²SCAN", "starting_structure": "a guess, made by putting other elements into another crystal's structure, and relaxing or resizing it with learned potentials"}, "ground_state": {"method": "r²SCAN", "program": "our DFT code", "energy_above_hull_meV_per_atom": 0, "magnetic_order": "none"}, "notes_on_the_results": {"notes": ["VASP then ran HSE06 on two of the defect's structures and on the perfect cell, with the atoms held. Those are the states that were stable in r²SCAN or might become so, with any other spin that lay lowest in PBEsol but that neither of the two could hold, and the hybrid hasn't tested any other charge. The valence-band top is the perfect cell's highest level, moved by r²SCAN's step from its k-point to the true top, and the gap of 1.4 eV is HSE06's by our DFT code. These values leave out spin–orbit coupling, which widens the ground state's gap by 0.03 eV.", "As the Fermi level rises through the gap, the defect's charge goes from +1 to 0. (+1/0) is shallow: no deeper state of its electron was found, and a hydrogen-like model with a calculated band mass of 0.32 free-electron masses binds it by roughly 0.013 eV. No negative state was found to be stable in the gap.", "Counting from the valence-band top, the study from r²SCAN's energies, in the same gap, has (+1/0) shallow, about 0.013 eV from the conduction-band bottom by a hydrogen-like model.", "At a charge of +1, it has 8 O at 2.32 to 2.87 Å, where Ba had 8 O at 2.54 to 3.02 Å.", "In HSE06 some of the charge is in a band at a charge of 0, so that state is left out.", "Where La has a partly filled d or f shell, its levels are less sure, since its structures and spins come from semilocal functionals, and a hybrid too can misplace such a shell. At a charge of −1 the extra electrons spread widely from each of the search's usual starting structures that settled in PBEsol, whose conduction band lies too low. So four distorted starting structures were relaxed again at a k-point where that band lies 0.55 eV higher. None gave a settled structure with those electrons localised in the gap. A DX centre isn't ruled out.", "These further numbers aren't settled. A state at a charge of 0 isn't counted, since some of the charge is in a band. If it is counted, then by HSE06's own states, at +1 and 0, (+1/0) lies 0.22 eV inside the conduction band. The energy of so spread an electron depends on the cell. At its one k-point, the perfect crystal's lowest empty level lies 0.42 eV above the conduction-band bottom, and the electron gains up to 0.09 eV by exchange with itself.", "The remaining notes are on the crystal's structure and ground state.", "At its size, the gap in r²SCAN is typically 20 to 40% too narrow, by our tests, and can be under half the real one."], "on_the_method": {"known_error": "Twenty donors' levels were 0.13 eV from measured ones on average, but the eight deeper than 0.1 eV were 0.3 off and the worst 1.2."}}, "run_times": {"this_property": ["Our DFT code, r²SCAN single point (22 atoms, 3×3×3 k-mesh): 15 s on 4 vCPUs (AMD EPYC).", "Our DFT code, HSE06 single point with band energies (22 atoms, 48 k-points, bands at 3 k-points): 19 min on 16 vCPUs (AMD EPYC).", "Our DFT code, r²SCAN single point with band energies (22 atoms, 4×4×4 k-mesh, bands at 4 k-points): 18 s on 4 vCPUs (AMD EPYC).", "Our DFT code, r²SCAN DFPT Γ-point phonons, permittivity and Born charges with their ground state (22 atoms, 4×4×4 k-mesh, further k-points of its own for the field's response): 2.5 min on 16 vCPUs (AMD EPYC).", "pydefect, finite-size charge corrections, 11 runs: 2 to 4 s each on 4 vCPUs, summing to 31 s.", "Its runs, timed or not, include those on the perfect crystal, and the semilocal search for the defect's structures."]}}